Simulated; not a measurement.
{"formula": "GdRh2", "space_group": "Fd-3m", "property": "a structure, formation energy and energy above competing phases from up to four learned potentials", "method": {"name": "a look by learned potentials, starting from the crystal as relaxed in r²SCAN", "program": "UPET 0.3.1; MACE 0.3.16; ASE 3.30", "run_in": "the learned potential PET-OMATPES", "as_run": ["Learned potentials relaxed the crystal again, with its symmetry kept, so the structure and all values here come from their relaxations and not from DFT's. They give no moments and no gap. This is PET-OMATPES's structure."], "in_general": "Up to four learned potentials, and not DFT, relax the crystal, its elements and its likeliest competing phases: PET-MAD 1.6 and PET-OMATPES, which learned r²SCAN, and PET-OMat and MACE-MPA-0, which learned PBE. The first that suits it gives the values. None has dispersion or tells magnetic orders apart. For nine in ten dense, nonmagnetic crystals, volume was within 1% of r²SCAN's, and energy above competing phases within 25 meV per atom. ASE relaxes each structure, and our own scripts compare their energies. A gas is taken as a solid, with a fixed correction to r²SCAN's gas in the potentials that learned that functional."}, "notes": ["potential | learned from | space group | volume (Å³ per atom) | formation energy (eV per atom) | height above the lowest mixture (meV per atom)", "PET-MAD is left out, since it didn't learn Gd soundly.", "Fixed settings of the potentials' relaxations of a crystal and its competing phases, unless a run says otherwise: BFGS moves the atoms and the cell together, in steps of up to 0.15 Å, until the forces are under 0.003 eV/Å or ten energies in a row lie within 0.04 meV per atom. It stops after 300 steps, or fewer in a cell of over 20 atoms, and has then settled only if its energy moved by under 2 meV per atom in the last fifth of those steps."], "values": {"volume_in_a_learned_potential_at_its_own_relaxed_structure_in_Å³_per_atom": 17.79, "formation_energy_in_a_learned_potential_at_its_own_relaxed_structures_in_eV_per_atom": -0.738, "energy_above_competing_phases_in_a_learned_potential_at_its_own_relaxed_structures_in_meV_per_atom": -93}, "structure": {"origin_choice": 2, "cell": {"a": 7.523}, "sites": [["Gd", "8a", 0.125, 0.125, 0.125], ["Rh", "16d", 0.5, 0.5, 0.5]], "relaxed_in": "r²SCAN", "starting_structure": "a calculated one from the Materials Project"}, "notes_on_the_results": {"notes": ["Learned potentials relaxed the crystal again, with its symmetry kept, so the structure and all values here come from their relaxations and not from DFT's. They give no moments and no gap. This is PET-OMATPES's structure.", "Relaxed GdRh₂: space group Fd-3m, 6 atoms in the primitive cell, 17.79 Å³ per atom, 11.30 g/cm³", "{\"group\": \"Fd-3m\", \"origin\": 2, \"cell\": {\"a\": 7.53}, \"sites\": [[\"Gd\", \"8a\", 0.125, 0.125, 0.125], [\"Rh\", \"16d\", 0.5, 0.5, 0.5]]}", "Neighbours: Gd has 12 Rh at 3.12 Å and 4 Gd at 3.26 Å. Rh has 6 Rh at 2.66 Å and 6 Gd at 3.12 Å [icosahedron].", "PET-OMATPES | r²SCAN | Fd-3m | 17.79 | −0.738 | −93", "PET-OMat | PBE | Fd-3m | 18.10 | −0.704 | −94", "MACE-MPA-0 | PBE | Fd-3m | 18.37 | −0.726 | −89", "Each potential's energies are on its own scale. It relaxed the elements too, and the listed phases that were likeliest to compete: 4 compounds of other formulas. In PET-OMATPES the energy above these competing phases is −93 meV per atom, which is the height above the mixture.", "In each potential, the lowest mixture is 67% GdRh₃ (from the Materials Project, space group P6_3/mmc) and 33% GdRh (from the Materials Project, space group Pm-3m), by atoms.", "Relaxing the crystal took 2 steps in PET-OMATPES (from PET-OMat's result), 3 steps in PET-OMat and 3 steps in MACE-MPA-0."]}, "run_times": {"this_calculation": ["The learned potentials MACE-MPA-0, PET-OMat and PET-OMATPES, relaxation in each, 8 runs: from 19 s (2 atoms) to 37 s (24 atoms) on 4 vCPUs (AMD EPYC), summing to 3.5 min.", "The learned potentials MACE-MPA-0, PET-MAD, PET-OMat and PET-OMATPES, relaxation in each (1 atom): 22 s on 4 vCPUs (AMD EPYC).", "Together these used 15 vCPU-minutes."]}}